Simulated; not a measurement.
{"formula": "Nb6C2N", "space_group": "P-3m1", "property": "optical response and colour of a metal", "method": {"name": "r²SCAN", "program": "dft", "known_error": "In our tests on 21 metals, its reflectance near 633 nm missed the measured one by 4 percentage points in the median, but by 19 to 28 in copper, TiN and AuAl₂, and in an earlier test by 38 in VN."}, "notes": ["The spectrum is that of independent particles, without local fields or spin–orbit coupling. The free electrons' damping isn't calculated, but taken as 0.1 eV. The transitions between bands are smeared by 0.1 eV, and their lifetimes, which would smooth peaks and dips, are left out.", "A reflectance is a flat surface's at normal incidence, and the colour is that of its mirror reflection in daylight. They and ε are means over polarisations. The film is free-standing and has that mean ε, and the sunlight is AM1.5G. The sphere is far smaller than the wavelength, and a value for a range is a mean over photon energy.", "The lowest plasmon is taken as the first energy at which ε₁ rises through zero with an ε₂ under 2, or under 5 if that zero is sharp. The strongest peak of energy loss can lie far higher. Over 8 eV ε₁ often grazes zero, so the plasmon can be many eV wide, and another zero could have counted. Its energy hasn't been tested against measurement."], "values": {"unscreened_plasma_energy_of_free_electrons_eV": 2.38, "least_unscreened_plasma_energy_over_polarisations_eV": 1.94, "polarisation_of_plasmon_and_onset": "along c", "lowest_plasmon_eV": 20.88, "interband_onset_eV": null, "reflectance_percent": {"450 nm": 51, "550 nm": 54, "633 nm": 55, "650 nm": 55}, "permittivity_at_633_nm": {"ε1": 4.1, "ε2": 25}, "interband_ε2": {"0.5 eV": 81, "0.75 eV": 56, "1 eV": 41, "1.25 eV": 36, "1.5 eV": 30, "2 eV": 24, "3 eV": 18, "5 eV": 12}, "colour_CIELAB": {"L*": 78, "a*": 0, "b*": 3, "C*": 3}, "sunlight_absorbed_by_an_opaque_piece_percent": 42, "daylight_through_a_10_nm_film_percent": 19, "width_of_hyperbolic_range_eV": 0.0, "absorption_of_a_small_sphere_in_water_um2_per_um3": {"400 to 700 nm": 12, "700 to 1350 nm": 4.3}, "mean_interband_ε2_from_800_to_2500_nm": 45}, "structure": {"cell": {"a": 9.357, "c": 4.932}, "sites": [["Nb", "6i", 0.112, 0.888, 0.2508], ["Nb", "6i", 0.2222, 0.7778, 0.7479], ["Nb", "6i", 0.4454, 0.5546, 0.2523], ["C", "6g", 0.3327, 0, 0], ["N", "1a", 0, 0, 0], ["N", "2d", "1/3", "2/3", 0.5026]], "relaxed_in": "r²SCAN", "starting_structure": "a calculated one from the Alexandria database"}, "ground_state": {"method": "r²SCAN", "program": "dft", "energy_above_hull_meV_per_atom": 5, "magnetic_order": "none"}, "notes_on_the_results": {"notes": ["The free electrons' plasma energy is 2.38 eV (1.9 across c and 3.1 along c). The plasmon is given for light polarised along c, where the crystal conducts best. That polarisation's ε₁ first rises through zero at 0.62 eV, but with an ε₂ of 63 that is too damped to count as a plasmon. The lowest zero that is sharp, or has little loss, is the plasmon at 20.88 eV.", "For light polarised along c, the ε₂ of the transitions between bands is already over 1 at 0.3 eV, the lowest energy that is looked at, so no onset is given. A clear window, in which it stays under 1 just above the plasmon, is looked for only where the plasmon lies under 5 eV.", "The absorption of a small sphere of it in water has no strong, clear peak between 0.5 and 5 eV, but rises to 41 μm² per μm³ by 5 eV. The sphere's plasmon needs ε₁ near −3.5 and a small ε₂.", "From 3.09 eV to 4.04 eV, ε₁ is negative for one polarisation and positive for another, and that is the widest of several such stretches. But to count as hyperbolic it has to be larger in size than ε₂ in both, and no such range is 0.05 eV wide. Within that stretch it comes nearest at 3.31 eV, where ε is 1.2 + 15i across c and −1.4 + 16i along c."]}, "run_times": {"this_property": ["r²SCAN single point with independent-particle optics (27 atoms, 243 k-points, 345 bands, k·p interpolation between the k-points): 2.4 min on 16 vCPUs (Intel Xeon)."]}}